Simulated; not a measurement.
{"formula": "K2Zn(H2P2O7)2·2H2O", "space_group": "P-1", "property": "point defect", "of": {"defect": "Zn on K's site"}, "method": {"name": "r²SCAN supercell at one k-point, searched from several starting structures in PBEsol, corrected for its size, and set against HSE06's band edges", "program": "VASP 6.6.1, with our DFT code for the band edges and the permittivity, and pydefect 0.10.1 for the correction"}, "notes": ["Charges from +1 to −1 were calculated, in a supercell of 93 atoms whose images lie 9.6 Å apart. There, at one mean-value k-point, away from Γ, VASP relaxed 13 defect structures with PBEsol, and then, with r²SCAN, the best at each charge that the defect held. A relaxation stops, often at its first step in the second functional, once it is predicted to gain under 4 meV more in the first or 8 meV in the second, and that gain is counted. One that runs out of steps may have up to 50 meV left. The size correction (after Kumagai and Oba) uses a static permittivity of 5.1 to 6.6 by axis.", "The remaining notes are on the crystal's structure and ground state.", "The gap in r²SCAN is typically 20 to 30% too narrow, by our tests."], "caution": "Some of these results are doubtful; see the notes after them.", "structure": {"cell": {"a": 6.835, "b": 7.364, "c": 7.549, "alpha": 80.39, "beta": 72.46, "gamma": 82.96}, "sites": [["K", "2i", 0.3898, 0.7611, 0.2008], ["Zn", "1a", 0, 0, 0], ["H", "2i", 0.113, 0.3133, 0.7837], ["H", "2i", 0.1278, 0.1747, 0.642], ["H", "2i", 0.2508, 0.4529, 0.0315], ["H", "2i", 0.4477, 0.2259, 0.4266], ["P", "2i", 0.179, 0.2232, 0.2539], ["P", "2i", 0.2502, 0.6873, 0.7409], ["O", "2i", 0.0487, 0.2084, 0.7657], ["O", "2i", 0.0626, 0.7345, 0.6484], ["O", "2i", 0.2079, 0.1046, 0.1027], ["O", "2i", 0.2432, 0.8242, 0.8697], ["O", "2i", 0.2417, 0.488, 0.8317], ["O", "2i", 0.2661, 0.1433, 0.413], ["O", "2i", 0.2671, 0.4153, 0.1639], ["O", "2i", 0.4343, 0.7099, 0.5591]], "relaxed_in": "r²SCAN", "starting_structure": "a measured one from the Crystallography Open Database"}, "values": {"host_band_gap_eV": 7.13, "stable_charges": [1, 0, -1], "transition_levels": [{"charges": "+1/0", "above_valence_band_eV": 4.24, "below_conduction_band_eV": 2.89}, {"charges": "0/-1", "above_valence_band_eV": 4.79, "below_conduction_band_eV": 2.34}], "formation_energy_with_fermi_level_at_valence_band_top_eV": {"+1": -1.2, "0": 3.04, "-1": 7.83}, "formation_energy_with_fermi_level_in_mid_gap_eV": 2.36, "growth_for_these_energies": {"favours_the_defect": "most", "chemical_potentials_from_elements_at_0_K_eV": {"Zn": -2.08, "K": -3.48}, "in_equilibrium_with": ["H₂ gas at 1000 K and 1 bar", "solid K(H₃PO₄)(H₂PO₄) from the Materials Project", "solid KZn₂(HPO₄)(PO₄) from the Materials Project", "solid Zn₂P₂O₇ from the Materials Project", "solid Zn(H₂PO₄)₂·2H₂O from the Materials Project"]}, "opposite_growth": {"chemical_potentials_from_elements_at_0_K_eV": {"Zn": -2.83, "K": -3.8}, "in_equilibrium_with": ["O₂ gas at 1000 K and 1 bar", "solid K(H₃PO₄)(H₂PO₄) from the Materials Project", "solid KZn₂(HPO₄)(PO₄) from the Materials Project", "solid K₂Zn₃(P₂O₇)₂ from the Materials Project", "solid KH₂PO₄ from the Materials Project"], "adds_to_formation_energy_eV": 0.44}, "unpaired_electrons": {"+1": 0, "0": 1, "-1": 0}, "capture_of_a_carrier": {"charge_before": 0, "captures": "hole", "zero_phonon_line_eV": 4.24, "relaxation_energy_eV": 1.94, "mean_phonon_energy_meV": null, "huang_rhys_factor": null, "classical_barrier_to_nonradiative_capture_eV": null, "emission_peak_if_radiative_eV": 2.3, "emission_width_at_300_K_eV": 0.88}}, "ground_state": {"method": "r²SCAN", "program": "our DFT code", "energy_above_hull_meV_per_atom": 0, "magnetic_order": "none"}, "notes_on_the_results": {"notes": ["Aligned by the mean electrostatic potential, HSE06's valence-band top lies 0.93 eV below r²SCAN's, and its conduction-band bottom 0.36 eV above r²SCAN's, whose gap is 5.84 eV with the supercell's settings. Unless it is said below, a deep level stays put while those edges move, so its depth changes by that edge's shift.", "At a charge of +1, it has 5 O at 1.92 to 2.99 Å and 1 H at 3.29 Å, where K had 9 O at 2.77 to 3.36 Å and 3 H at 2.99 to 3.34 Å (of which 2 H are now 3.41 to 4.93 Å away and 6 O are now 3.35 to 4.83 Å away), and lies 2.0 Å off the site, and one O atom has moved 1.1 Å towards the defect's site. At a charge of 0, with one unpaired electron and 74% of the atoms' spin on one Zn, it has 6 O at 2.17 to 3.56 Å and 1 H at 2.91 Å, where K had 9 O at 2.77 to 3.36 Å and 3 H at 2.99 to 3.34 Å (of which 2 H are now 3.39 to 4.02 Å away and 3 O are now 3.48 to 3.73 Å away), and lies 0.8 Å off the site. At a charge of −1, it has 9 O at 2.89 to 3.39 Å and 4 H at 2.99 to 3.34 Å, where K had 9 O at 2.77 to 3.36 Å and 3 H at 2.99 to 3.34 Å, and lies 0.3 Å off the site.", "At a charge of 0 the defect can capture a hole from the valence-band top, which frees 4.24 eV. The atoms then rearrange, by 20.6 amu^½ Å in mass-weighted distance, and give 1.94 eV to phonons, so the emission peaks at 2.30 eV. Of that relaxation, 0.51 eV is the correction for the cell's size, mostly for the ions' polarisation beyond it. The motion and its forces are only those within the cell. An atom moves by 1.5 Å or more, so that distance is too long if a like site lies nearer. By the forces that set off that motion, the phonons' mean energy is 59 meV, and so the Huang–Rhys factor is 33. That makes the band 0.80 eV wide at half its height in the cold, and 0.88 eV at 300 K. The two states' parabolas cross 0.68 eV up, which is the classical barrier to capture without light. Any error in HSE06's gap passes into these energies. One pair of parabolas doesn't describe so long a move, so the phonons' energy, the Huang–Rhys factor and the barrier can't be trusted. The hole is taken from its band's edge, though by this method it first traps itself in this crystal, by 1.34 eV, which would lower the zero-phonon line by as much. In our tests in GaN, this method's emission peaks were 0.15 to 0.9 eV too low.", "H₂ and O₂ are taken as no richer than at 1000 K and 1 bar, and all else is at 0 K. With the Fermi level less than 1.20 eV above the valence-band top its energy is below zero, so it would form until it had pushed the Fermi level back.", "At a charge of +1 it has moved so far that it is really an interstitial beside a vacancy. Only the nearest neighbours are listed, so longer bonds may be left out. HSE06 often makes so wide a gap too narrow, by a few tenths of an eV or, in the widest, by over 2 eV, so levels may lie further from one edge or both than is given, and one just inside the true gap may be missed. The edges' error also passes into the formation energies of charged states, and of those with a shallow or localised carrier."], "on_the_method": {"known_error": "This sort of defect wasn't checked systematically, but donors' levels deeper than 0.1 eV were 0.4 eV from measured ones on average, and anion vacancies' 0.6 eV; formation energies were 0.5 eV off for Schottky and Frenkel pairs, nearly all in halides, and a like calculation of neutral oxygen vacancies was 0.8 eV off."}}, "run_times": {"this_property": ["Our DFT code, r²SCAN single point (31 atoms, 36 k-points): 9 s on 16 vCPUs (AMD EPYC).", "Our DFT code, HSE06 single point with band energies (31 atoms, 3×3×3 k-mesh, bands at 1 k-point): 2.9 min on 16 vCPUs (AMD EPYC).", "Our DFT code, r²SCAN single point with band energies (31 atoms, 60 k-points, bands at 4 k-points): 11 s on 16 vCPUs (AMD EPYC).", "Our DFT code, r²SCAN DFPT Γ-point phonons, permittivity and Born charges with their ground state (31 atoms, 36 k-points, further k-points of its own for the field's response): 97 s on 16 vCPUs (AMD EPYC).", "pydefect, finite-size charge corrections, 13 runs: 2 to 3 s each on 4 vCPUs (AMD EPYC), summing to 34 s.", "Its runs, timed or not, include those on the perfect crystal, and any on an element, but not those behind its hull of competing phases."]}}